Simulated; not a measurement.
{"film": "porous organosilicate glass (SiCOH) with two methyl groups to three Si", "guest": "La", "charge": "+1", "method": "Plane-wave PAW DFT in our DFT code, at Γ, in fixed periodic cells with one added atom of the guest. Many starts were proposed by a learned potential, and r²SCAN found every structure here, with a cutoff of 330 eV, coarse grids and a held total spin. Energies are single points at those structures, with a free spin and the program's search for lower electronic states, in r²SCAN, r²SCAN+rVV10 and PBEsol at 570 eV, and in HSE06 and DD-PBE0 at 510 eV. (The cutoffs are smooth, and the program's warnings quote their upper ends, 10% higher.) Another method may prefer another site, spin or path than r²SCAN's. DD-PBE0 is PBE0 with 1/ε∞ of exact exchange, here 0.54. A full shell with a wide gap was tested for a magnetic state only in r²SCAN. There is no spin–orbit coupling, and no thermal or zero-point term. A cell's highest filled and lowest empty Kohn–Sham levels are given where they lie at the guest, shifted for its images, which can put them outside the gap.", "cells": "The film is modelled by 5 periodic cells, with no surface, which were chosen from 12 for a low energy and a wide gap. Each was built from chosen groups, with no dangling bond, by Wooten, Winer and Weaire's bond switching on our own rough springs, at a chosen 1.12 g/cm³ and around a pore about 1 nm wide, so its chemistry is assumed, and a deposited film has more defects. The learned potential PET-MAD-S 1.6 then relaxed each, with or without a brief anneal, and kept whichever of 50 or more local disturbances lowered it, and r²SCAN+rVV10 relaxed it to zero stress. This record uses 3 of them.", "check_against_measurements": "This film and charge haven't been checked. In the method's main check, which it missed, singly charged ions' barriers in SiO₂ and As₂Se₃ were about a quarter too low. Six looser comparisons were from 56% too low to 31% too high, and four disputed or doubtful measurements were missed by factors of 2 to 9.", "known_errors": "Cells' barriers scatter by a median 21% of their mean. A missed chain leaves a barrier too high, and a missed site too low. Searched twice as hard from another seed, 11 barriers under 2.8 eV moved by a mean of 7% (37% at worst). Higher ones are usually too high: 11 moved by a mean of 12% (39% at worst), mostly downwards. The RPA, at r²SCAN's structures, differed from 113 full shells' barriers by a mean of 4%, and VASP's r²SCAN from 14 barriers by 1%. In cells four times as large, 9 barriers at charge +1 moved by a mean of 1.4%, and 3 other saddles weren't found again. Real films have rarer and deeper traps, and other defects, than a few small cells do.", "film_alone": {"atoms_in_a_cell": {"Si": 27, "C": 18, "O": 45, "H": 54}, "density_g_per_cm3": 1.29, "r²SCAN_permittivity_at_Γ_as_a_median_of_three_cells": {"static": 2.59, "optical": 1.85}, "gap_at_Γ_eV": {"r²SCAN": 6.39, "r²SCAN+rVV10": 6.26, "PBEsol": 5.65, "HSE06": 7.02, "DD-PBE0": 10.24}}, "definitions": "A cell's barrier is the highest top on the lowest chain of hops found that takes the guest from its lowest site to a site at least 10 Å away, and counts from the lowest site. The search, in r²SCAN, pulled the guest from the low sites in many directions, ran elastic bands between some of them, converged the saddles that mattered, and relaxed to both sides of each. The other methods were run only at the first site and r²SCAN's one or two highest tops, so they can miss their own highest. It's that atom's own barrier, with no field and no other defect. The charge is the whole cell's, and the barrier has no correction for its images. The film's strain energy is that of its atoms as they stand, with the guest taken away, over the untouched film. Its lasting change compares the last site with the first, each emptied and relaxed. Two of the film's atoms count as bonded up to 0.33 Å over their covalent radii's sum, unless both are Si, Ge, B or P and they share two or more N, O or C neighbours. A bond is listed as broken or made only if their distance also changes by over 0.5 Å, and a metal's contacts with metals, Si or Ge aren't listed.", "this_charge's_mean_energy_over_the_stablest_at_mid-gap_eV": {"r²SCAN": 0.0, "HSE06": 0.0}, "methods_spread_percent_of_r²SCAN's": 12, "methods_agree_on_the_cells'_order": true, "rates": {"about": "log₁₀ of the rate a second of such a move, from each method's mean barrier, with an assumed prefactor of 10¹³ a second, no field, and the film and the charge unchanged. An error of 0.2 eV is 1.5 powers of ten at 400 °C.", "100 °C": {"r²SCAN": -30.4, "r²SCAN+rVV10": -30.1, "PBEsol": -27.9, "HSE06": -31.4, "DD-PBE0": -32.9, "r²SCAN's_slowest_and_fastest_cells": [-39.7, -23.6]}, "400 °C": {"r²SCAN": -11.0, "r²SCAN+rVV10": -10.9, "PBEsol": -9.7, "HSE06": -11.6, "DD-PBE0": -12.5, "r²SCAN's_slowest_and_fastest_cells": [-16.2, -7.3]}}, "by_cell": {"cell 1": {"search": "3 paths that a learned potential proposed, 580 pulls (82 of them drawing together atoms of the film that had lost a bond) and 32 bands met 406 sites and 26 converged saddles, in 42,756 force calls, of which the last 4,167 gained little or nothing. It had gone on from a lower site that was found after it first ended.", "r²SCAN": {"lowest_site": {"film's_bonds_changed": {"broken": {"Si–O": 2, "C–H": 1}, "made": {"Si–C": 1, "Si–H": 1}}, "neighbours_Å": "O 2.13, O 2.15, O 2.71, O 2.86, O 2.94, O 2.95, O 3.04", "guest's_Bader_charge_e": 2.23, "cell's_moment_μB": 0, "lowest_empty_level": {"over_the_film's_valence_edge_eV": 4.73, "share_on_the_guest": 0.93}, "film's_strain_energy_eV": 9.9, "atoms_within_3.6_Å_of_the_guest_xyz": "O -0.51 0.00 -2.07; O 1.14 1.82 -0.01; O 1.99 -1.53 1.02; O -1.63 0.08 2.35; O -0.67 -2.86 0.06; O 2.32 -1.18 -1.40; O 0.83 -0.24 2.92; Si 1.51 -1.68 2.57; Si -0.05 0.42 -3.56"}, "highest_top": {"distance_from_the_lowest_site_Å": 6.0, "film's_bonds_changed_since_then": {"broken": {"Si–O": 1}, "made": {"Si–O": 1}}, "guest's_Bader_charge_e": 1.98, "cell's_moment_μB": 0, "highest_filled_level": {"over_the_film's_valence_edge_eV": -0.18, "share_on_the_guest": 0.23}, "lowest_empty_level": {"over_the_film's_valence_edge_eV": 4.41, "share_on_the_guest": 0.45}, "film's_strain_energy_eV": 8.25, "atoms_within_3.6_Å_of_the_guest_xyz": "O 0.74 -0.53 -1.60; H 0.00 1.85 -1.86; O 0.98 0.37 2.60; H -1.29 2.41 -0.68; O 1.53 2.24 0.96; O 2.88 0.03 0.95; C -0.81 2.56 -1.65; Si 2.26 1.15 1.95"}, "hops": [{"top_eV": 1.29, "top_is": "the highest point of a pull or a band, as no saddle converged", "neighbours_at_the_top_Å": "O 2.10, O 2.11, O 2.65, O 3.02, O 3.05", "next_site_eV": 0.09, "guest_moves_Å": 1.0, "film's_largest_move_Å": 2.1}, {"top_eV": 1.81, "top_is": "the highest point of a pull or a band, as no saddle converged", "neighbours_at_the_top_Å": "O 2.10, O 2.15, O 2.77, O 2.84, H 2.94", "next_site_eV": 1.22, "guest_moves_Å": 4.1, "film's_largest_move_Å": 4.0}, {"top_eV": 2.55, "next_site_eV": 1.88, "neighbours_there_Å": "O 1.85, O 2.79, O 2.83, O 2.87, O 2.88, O 2.96, O 3.31", "guest_moves_Å": 3.7, "film's_largest_move_Å": 4.4, "lesser_sites_passed": 2}, {"top_eV": 2.5, "top_is": "the highest point of a pull or a band, as no saddle converged", "neighbours_at_the_top_Å": "O 1.89, O 2.72, O 2.76, O 2.83, O 2.94, H 2.95, O 2.97", "next_site_eV": 2.18, "guest_moves_Å": 1.5, "film's_largest_move_Å": 2.0, "lesser_sites_passed": 2}, {"top_eV": 2.71, "top_is": "the highest point of a pull or a band, as no saddle converged", "next_site_eV": 2.29, "guest_moves_Å": 4.0, "film's_largest_move_Å": 4.4}, {"top_eV": 2.52, "top_is": "the highest point of a pull or a band, as no saddle converged", "next_site_eV": 1.79, "neighbours_there_Å": "O 1.85, O 2.76, H 2.82, O 2.85, O 2.87, O 2.89, O 2.95, O 3.30", "guest_moves_Å": 4.7, "film's_largest_move_Å": 7.2, "lesser_sites_passed": 2}], "film's_bonds_changed_at_the_end": {"broken": {"Si–O": 1}, "made": {"Si–O": 1}}, "lasting_change_in_the_film_eV": -3.21}}, "cell 3": {"search": "16 paths that a learned potential proposed, 1120 pulls (152 of them drawing together atoms of the film that had lost a bond) and 23 bands met 597 sites and 69 converged saddles, in 76,221 force calls, of which the last 14,938 gained little or nothing. It had gone on from a lower site that was found after it first ended.", "r²SCAN": {"lowest_site": {"film's_bonds_changed": {"broken": {"Si–O": 3, "C–H": 2}, "made": {"Si–C": 1, "Si–H": 1, "Si–O": 1, "C–H": 1}}, "guest's_Bader_charge_e": 2.22, "cell's_moment_μB": 0, "lowest_empty_level": {"over_the_film's_valence_edge_eV": 4.47, "share_on_the_guest": 0.89}, "film's_strain_energy_eV": 9.64, "atoms_within_3.6_Å_of_the_guest_xyz": "O -2.03 0.25 0.63; O 0.90 -1.99 -0.09; O 1.01 2.44 0.65; O 1.03 1.82 -1.75; O 1.66 0.50 2.11; O -1.19 0.75 -2.34; H -1.01 1.47 2.78; Si 1.28 2.11 2.24; Si 0.15 1.36 -3.07; Si 1.64 3.00 -0.77; H 1.30 -0.80 -3.19; Si 1.96 -2.89 0.74; Si -3.57 0.24 0.13"}, "highest_top": {"distance_from_the_lowest_site_Å": 7.6, "film's_bonds_changed_since_then": {"broken": {"Si–H": 1}, "made": {"Si–O": 2}}, "neighbours_Å": "H 2.06, O 2.38, H 2.54, H 2.62, O 2.78, O 2.80, H 2.90", "guest's_Bader_charge_e": 2.11, "cell's_moment_μB": 0, "highest_filled_level": {"over_the_film's_valence_edge_eV": -0.12, "share_on_the_guest": 0.13}, "lowest_empty_level": {"over_the_film's_valence_edge_eV": 3.11, "share_on_the_guest": 0.94}, "film's_strain_energy_eV": 9.1, "atoms_within_3.6_Å_of_the_guest_xyz": "H 1.72 0.34 1.09; O -0.82 -2.16 -0.58; H 0.47 0.58 -2.43; H 0.82 -1.51 1.97; C -0.40 -0.06 -2.66; O 1.40 -1.68 -1.72; O -2.25 1.18 1.18; H 0.57 2.19 1.65; H -1.35 0.46 -2.48; H -0.94 -1.40 2.36; C -0.12 -2.07 2.09; Si -0.38 -2.01 -2.26; H -0.16 3.17 0.33; C -0.17 2.97 1.40; Si -0.51 -3.22 0.68"}, "hops": [{"top_eV": 2.93, "top_is": "the highest point of a pull or a band, as no saddle converged", "neighbours_at_the_top_Å": "O 2.15, H 2.25, O 2.32, O 2.55, O 2.60, O 2.75, H 2.77, O 3.09", "next_site_eV": 0.1, "neighbours_there_Å": "O 2.15, O 2.19, O 2.69, O 2.69, O 2.80, O 2.81", "guest_moves_Å": 0.1, "film's_largest_move_Å": 2.3, "lesser_sites_passed": 4}, {"top_eV": 3.45, "top_is": "the highest point of a pull or a band, as no saddle converged", "neighbours_at_the_top_Å": "O 2.08, O 2.49, H 2.58, H 2.63, O 2.63, O 2.66, O 2.69, H 2.78, H 2.91", "next_site_eV": 0.98, "neighbours_there_Å": "O 2.12, H 2.15, O 2.43, O 2.64, O 2.71, O 2.72, H 2.75, H 2.95", "guest_moves_Å": 2.7, "film's_largest_move_Å": 3.4}, {"top_eV": 3.37, "top_is": "the highest point of a pull or a band, as no saddle converged", "neighbours_at_the_top_Å": "H 2.06, O 2.13, O 2.53, H 2.69, H 2.74, O 2.80", "next_site_eV": 0.8, "neighbours_there_Å": "H 2.12, O 2.12, O 2.60, O 2.65, H 2.68, O 2.89, H 2.89, O 3.09, O 3.20", "guest_moves_Å": 1.0, "film's_largest_move_Å": 4.4, "lesser_sites_passed": 1}, {"top_eV": 2.8, "top_is": "the highest point of a pull or a band, as no saddle converged", "neighbours_at_the_top_Å": "H 2.01, O 2.12, O 2.62, H 2.70, H 2.74, O 2.80", "next_site_eV": 1.03, "neighbours_there_Å": "O 2.12, H 2.13, O 2.51, O 2.63, H 2.70, O 2.70, H 2.91, O 2.93", "guest_moves_Å": 0.9, "film's_largest_move_Å": 4.9, "lesser_sites_passed": 2}, {"top_eV": 3.01, "top_is": "the highest point of a pull or a band, as no saddle converged", "next_site_eV": 1.16, "neighbours_there_Å": "H 2.12, O 2.13, O 2.57, O 2.59, O 2.63, H 2.82, H 2.88", "guest_moves_Å": 3.4, "film's_largest_move_Å": 5.7, "lesser_sites_passed": 4}, {"top_eV": 3.9, "neighbours_at_the_top_Å": "H 2.06, O 2.38, H 2.54, H 2.62, O 2.78, O 2.80, H 2.90", "next_site_eV": 2.77, "neighbours_there_Å": "H 2.10, O 2.15, O 2.62, O 2.67, O 2.70, O 3.15, O 3.21", "guest_moves_Å": 9.2, "film's_largest_move_Å": 6.8, "lesser_sites_passed": 6}], "film's_bonds_changed_at_the_end": {"broken": {"Si–O": 1, "Si–H": 1}, "made": {"Si–O": 2}}, "lasting_change_in_the_film_eV": -1.51}}}, "doubts": ["Some of these results are doubtful; see the notes after them."], "notes_on_the_results": {"doubts": ["The highest top in cell 1 is the highest point of a pull or a band, as no saddle converged, so it's rough.", "In cell 2 the guest leaves the film damaged, so a lower way probably exists, which may be a collective one."]}, "run_times": ["further relaxations at one charge, in r²SCAN at the searches' cutoff, in our DFT code, 3 runs (145 atoms): 1,794 to 3,821 s each on 8 vCPUs (AMD EPYC, Intel Xeon).", "a stretch of the search for hops, in r²SCAN at the searches' cutoff, in our DFT code, 5 runs (145 atoms): 3,114 to 8,968 s each on 8 vCPUs (AMD EPYC, Intel Xeon).", "searches for saddles and their ends with a learned potential, and not DFT, 12 runs (145 atoms): 396 to 1,261 s each on one shared H100.", "saddles from proposed paths, in r²SCAN at the searches' cutoff, in our DFT code, 3 runs (145 atoms): 5,581 to 27,466 s each on 8 vCPUs (Intel Xeon).", "a stretch of the search for hops, in r²SCAN at the searches' cutoff, in our DFT code, 20 runs (145 atoms): 282 to 11,011 s each on 16 vCPUs (AMD EPYC, AMD EPYC 9755, Intel Xeon).", "relaxations of the film with the guest taken out, in r²SCAN at the searches' cutoff, in our DFT code, 6 runs (144 atoms): 568 to 1,567 s each on 4 vCPUs (AMD EPYC 9755).", "single points in r²SCAN, with the search for lower states, in our DFT code, 15 runs (144 to 145 atoms): 148 to 1,396 s each on 8 vCPUs (AMD EPYC 9755).", "a stretch of the search for hops, in r²SCAN at the searches' cutoff, in our DFT code, 9 runs (145 atoms): 40 to 4,228 s each on one H100.", "single points in r²SCAN, then r²SCAN+rVV10, then PBEsol, with the search for lower states, in our DFT code, 7 runs (145 atoms): 203 to 449 s each on 8 vCPUs (AMD EPYC 9755).", "single points in HSE06, then DD-PBE0, with the search for lower states, in our DFT code, 7 runs (145 atoms): 34 to 49 s each on one H100.", "saddles from proposed paths, in r²SCAN at the searches' cutoff, in our DFT code, 2 runs (145 atoms): 286 to 342 s each on one H100."]}